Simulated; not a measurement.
{"formula": "SnS2", "space_group": "Fd-3m", "property": "point defect", "of": {"defect": "F on S's site"}, "method": {"name": "DD-RSH-CAM supercell at one k-point, with the atoms held where r²SCAN left them after a search in PBEsol, and corrected for its size", "program": "VASP 6.6.1, with our DFT code for the band gap and the permittivities, and pydefect 0.10.1 for the correction", "known_error": "Seventeen donors' levels were 0.19 eV from measured ones on average, but the six deeper than 0.1 eV were 0.4 off and the worst 1.7."}, "notes": ["Charges from +1 to −1 were calculated, in a supercell of 48 atoms whose images lie 10.4 Å apart. There, at one mean-value k-point, away from Γ, VASP relaxed nine defect structures with PBEsol, and then, with r²SCAN, the best at each charge that the defect held. A relaxation stops, often at its first step in the second functional, once it is predicted to gain under 4 meV more in the first or 8 meV in the second, and that gain is counted. One that runs out of steps may have up to 50 meV left. The size correction (after Kumagai and Oba) uses a static permittivity of 12.6.", "VASP then ran DD-RSH-CAM on four of the defect's structures and on the perfect cell, with the atoms held. Those are the states that were stable in r²SCAN or might become so, and the hybrid hasn't tested any other charge. The valence-band top is the perfect cell's highest level, moved by r²SCAN's step from its k-point to the true top, and the gap of 2.5 eV is DD-RSH-CAM's by our DFT code. These values leave out spin–orbit coupling, which hardly changes the ground state's gap. DD-RSH-CAM's share of exact exchange falls from 100% at short range to 16% at long range, which is the inverse of the crystal's electronic permittivity, and is half way between at 0.4 Å.", "Only the nearest neighbours are listed, so longer bonds may be left out.", "The remaining notes are on the crystal's structure and ground state.", "The gap in r²SCAN is typically 20 to 30% too narrow, by our tests."], "caution": "Some of these results are doubtful; see the notes after them.", "values": {"host_band_gap_eV": 2.51, "stable_charges": [1, -1], "further_charges_may_be_stable": true, "transition_levels": [{"charges": "+1/-1", "above_valence_band_eV": 2.32, "below_conduction_band_eV": 0.19}]}, "structure": {"origin_choice": 2, "cell": {"a": 10.44}, "sites": [["Sn", "16c", 0, 0, 0], ["S", "32e", 0.2469, 0.2469, 0.2469]], "relaxed_in": "r²SCAN", "starting_structure": "a calculated one from the Materials Project"}, "ground_state": {"method": "r²SCAN", "program": "our DFT code", "energy_above_hull_meV_per_atom": 0, "magnetic_order": "none"}, "notes_on_the_results": {"notes": ["As the Fermi level rises through the gap, the defect's charge goes from +1 to −1. (+1/−1) lies 2.32 eV above the valence-band top and 0.19 eV below the conduction-band bottom. It takes more than one electron at once, but there the charge 0 lies 0.01 eV higher, so near that a negative U isn't shown.", "Counting from the valence-band top, the study from r²SCAN's energies, in HSE06's gap of 2.1 eV, has (+1/0) at 1.92 eV. That puts (+1/0) 0.15 eV below HSE06's conduction-band bottom. That study's energy at a charge of 0 isn't plain r²SCAN's, whose self-interaction tends to spread a carrier. The trapped electron's energy is taken from its orbital, as calculated in the same structure without that carrier. Not all of that study's levels are settled.", "At a charge of +1, it has 3 Sn at 2.34 to 2.44 Å, where S had 3 Sn at 2.58 Å, and lies 0.5 Å off the site. At a charge of −1, it has 2 Sn at 2.23 Å, where S had 3 Sn at 2.58 Å (of which 1 Sn is now 2.79 Å away), and lies 0.8 Å off the site.", "At a charge of −1 the extra electrons spread widely from each of the search's usual starting structures that settled in PBEsol, whose conduction band lies too low. So two distorted starting structures were relaxed again at a k-point where that band lies 0.50 eV higher. The lowest structure that kept those electrons localised was relaxed in r²SCAN at the usual k-point, and kept them there too.", "No starting structure put a second electron into the first one's distortion, so a state with two may lie lower than any here, which would deepen its level or add one.", "Another form of this crystal is 4 meV per atom lower, so this one may be unstable to a distortion that this supercell can't hold."]}, "run_times": {"this_property": ["Our DFT code, r²SCAN DFPT permittivity and Born charges with their ground state (12 atoms, 4×4×4 k-mesh, further k-points of its own for the field's response): 22 s on 4 vCPUs (AMD EPYC 9R45).", "Our DFT code, RPA@r²SCAN dielectric matrix at one q-point with its ground state (12 atoms, 4 k-points, 1,187 empty bands, 150 eV screening cutoff): 24 s on 16 vCPUs (AMD EPYC).", "Our DFT code, DD-RSH-CAM single point (12 atoms, 3×3×3 k-mesh): 17 s on 16 vCPUs (AMD EPYC).", "Our DFT code, DD-RSH-CAM's screened stand-in single point with band energies (12 atoms, 3×3×3 k-mesh, bands at 1 k-point): 29 s on 16 vCPUs (AMD EPYC).", "Our DFT code, HSE06 single point (12 atoms, 3×3×3 k-mesh): 15 s on 16 vCPUs (AMD EPYC).", "Our DFT code, HSE06 single point with band energies (12 atoms, 3×3×3 k-mesh, bands at 1 k-point): 16 s on 16 vCPUs (AMD EPYC).", "Our DFT code, r²SCAN single point with band energies (12 atoms, 4×4×4 k-mesh, bands at 4 k-points): 7 s on 4 vCPUs (Intel Xeon 6975P-C).", "Our DFT code, r²SCAN DFPT Γ-point phonons, permittivity and Born charges with their ground state (12 atoms, 4×4×4 k-mesh, further k-points of its own for the field's response): 62 s on 4 vCPUs (Intel Xeon 6975P-C).", "pydefect, finite-size charge corrections, 17 runs: 2 to 4 s each on 4 vCPUs, summing to 44 s.", "Its runs, timed or not, include those on the perfect crystal, and the semilocal search for the defect's structures."]}}